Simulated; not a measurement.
{"formula": "C6H4CrErNO6", "space_group": "P2_12_12_1", "property": "magnetic ground state among collinear orders", "method": {"name": "r²SCAN+rVV10", "program": "our DFT code", "known_error": "On insulators without a U in our tests, it told rightly whether a magnet has a net moment or is an antiferromagnet in 124 of 135, missed measured ordered moments by 0.4 μB on average, and gave an order to 9 of 22 that really have none. Its competing phases and elements may have used any of our builds. Put on one zero, their energies agreed within 0.13 meV per atom in nine of ten, but about one magnetic run in fifty ended in another state."}, "notes": ["Er is calculated as trivalent, with its 4f electrons held in the core, so their moment and levels are left out. Its PAW file is pslibrary's, regenerated with an added f projector that was set by agreement with VASP.", "The gap in r²SCAN+rVV10 is usually too narrow, but the 4f levels that are left out, above all Pr's and Tb's, can really lie inside a wide gap, and make the real one narrower still."], "values": {"magnetic_order_without_4f_moments": "none", "kind_of_order_is_decided_in_this_method": true, "net_moment_without_4f_moments_μB_per_formula_unit": 0.0}, "structure": {"cell": {"a": 6.54, "b": 6.908, "c": 18.844}, "sites": [["N", "4a", 0.2334, 0.0408, 0.3941], ["H", "4a", 0.0317, 0.6991, 0.1172], ["H", "4a", 0.0148, 0.1307, 0.9145], ["H", "4a", 0.1213, 0.6859, 0.9885], ["H", "4a", 0.0865, 0.162, 0.0445], ["Er", "4a", 0.1171, 0.8577, 0.7759], ["Cr", "4a", 0.1703, 0.6208, 0.2798], ["C", "4a", 0.0135, 0.1135, 0.4916], ["C", "4a", 0.0629, 0.121, 0.4203], ["C", "4a", 0.1068, 0.0353, 0.6161], ["C", "4a", 0.1433, 0.0161, 0.5379], ["C", "4a", 0.1491, 0.0639, 0.938], ["C", "4a", 0.1895, 0.0827, 0.0101], ["O", "4a", 0.0379, 0.1974, 0.6356], ["O", "4a", 0.0429, 0.1543, 0.2636], ["O", "4a", 0.1282, 0.5579, 0.3592], ["O", "4a", 0.1466, 0.8952, 0.6561], ["O", "4a", 0.1781, 0.5439, 0.7396], ["O", "4a", 0.1838, 0.1841, 0.7759]], "relaxed_in": "r²SCAN+rVV10", "starting_structure": "a measured one from the Crystallography Open Database"}, "ground_state": {"method": "r²SCAN+rVV10", "program": "our DFT code", "energy_above_hull_meV_per_atom": 270}, "notes_on_the_results": {"notes": ["No moments survive from a start with parallel spins."]}}